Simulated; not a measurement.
{"material": "A free film of β (C2/m) Ga2O3 with (001) faces, 6 layers of cations thick, in a 2×1 cell, at its crystal's own lattice, with 1 × (NH3 taken up) on each face of the cell", "series": ["A free film of β (C2/m) Ga2O3 with (001) faces, 6 layers of cations thick, in a 2×1 cell, at its crystal's own lattice, with both faces ended alike. What changes is the ending.", "A free film of β (C2/m) Ga2O3 with (001) faces, 6 layers of cations thick, in a 2×1 cell, at its crystal's own lattice, with n × (NH3 taken up) on each face of the cell. What changes is the number n."], "method": "Plane-wave PAW DFT in VASP 6.6.1, with static nuclei and a 600 eV cutoff, on a neutral periodic film of Ga24O36H6N2 with 14 Å of vacuum and a dipole correction. It was cut from the crystal's r²SCAN+rVV10 structure (indexed on a cell of 12.246, 3.042 and 5.813 Å at 90.0°, 103.8° and 90.0°), with a face of 6.084 × 6.309 Å at 76.0°. Energies are on a 3×3 k-mesh. Levels are on a 3×4 one with Γ, which can miss a band's edge, and so are HSE06's energies, as differences from r²SCAN+rVV10's. One-shot HSE06 is HSE06's energy and levels on r²SCAN+rVV10's orbitals, without self-consistency. There is no vibrational energy, substrate or electrode. The learned potential PET-MAD, with an electrostatic term of ours, relaxed 981 arrangements of a face on 2 cuts of the crystal, with the inside held, and then 64 whole films. It also relaxed 2 starts made from the forms that like films take at another thickness or strain, in a smaller cell or in a like compound. With steps from PET-MAD, r²SCAN+rVV10 relaxed 5 structures, and this is the lowest that keeps the phase. The others ended +0.05, +0.80, +0.96 and +0.99 eV from it. No larger cell was searched, and no other phase unless this film or a like one fell into it. Its cations were cut only as they can be in the face's smallest cell. Every atom was free, with no symmetry. The other functionals' values are single points on that structure and on its crystal's. By our own marks, a film keeps its phase if at most a twentieth of its middle layers' bonds break, as few are new, and as vectors they lie within 0.35 Å of the crystal's on average. A bond that moves by over 1.2 Å counts as broken.", "known_errors": ["r²SCAN+rVV10's adsorption energies of water, with no vibrations, against 10 heats measured on oxides' powders: 39% off on average (our mark is 25%), and 10 are too large in size; the changes between them are 59% off (mark 50%), and 26 of 33 go the right way. This missed our marks.", "r²SCAN+rVV10's adsorption energies of water and ammonia, with no vibrations, against 6 from thermal desorption off single faces of TiO2 and MgO: 24% off on average (our mark is 25%), and 5 are too large in size; the changes between them are 40% off (mark 50%), and 6 of 6 go the right way. This met our marks.", "r²SCAN+rVV10's surface energies with water, against 7 measured on powders: 62% off on average (our mark is 25%), and 0 are too large in size; the changes between them are 92% off (mark 50%), and 13 of 17 go the right way. This missed our marks.", "The crystals' ionisation energies in HSE06, one-shot or self-consistent, against 9 from photoemission on oxides and GaN: 7% off on average (our mark is 10%), and 3 are too large in size; the changes between them are 71% off (mark 50%), and 24 of 27 go the right way. This missed our marks.", "A search with twice the effort, from another seed, found a lower form, by over 0.02 J/m², in 3 of 34 films with an ending or moved ions that keep their phase. The largest gain was 0.09 J/m², or 8% of their mean surface energy.", "The records give the forms so found, but a film with no such start may have missed as much.", "With hydrogen on the faces, the levels depend on which of several nearly tied arrangements is lowest. In 33 of our first 94 watered films with several forms, those within 0.1 eV of each other differed by over 0.5 eV in the vacuum's step, and by up to 1.9 eV, or 30% of an ionisation energy.", "In PBEsol, Quantum ESPRESSO's energies for each area differ from VASP's by 1.1% on average, in 82 of our bare films.", "On average over the 11 of our bare Ga2O3 films that had both, one-shot HSE06 differs from self-consistent HSE06 by 0.3% in the energy for each area, +0.09 eV (+1.2%) in the ionisation energy and +0.02 eV (+0.5%) in the gap."], "thickness_at_the_crystal's_density_nm": 1.69, "r²SCAN+rVV10_phase": "Of the 56 bonds that its middle has as cut, it has broken 0, and it has made 0 new. As vectors they lie 0.02 Å from the crystal's. The coordination there is 4.9. So it keeps its phase.", "energies": {"about": "The film's energy over that of its crystal and the gases, for the area of its two faces, so it's their mean. The cell takes up 2 NH3, as free molecules at 0 K.", "surface_energy_J_per_m2": {"r²SCAN+rVV10": 0.693, "r²SCAN": 0.541, "PBEsol": 0.389, "LDA": 0.375, "one-shot HSE06": 0.438, "spread_as_percent_of_the_main_value": 46}, "the_compound's_usual_phase": "β (C2/m)", "the_film's_energy_over_that_phase's_crystal_and_the_gases_meV_per_cation": {"r²SCAN+rVV10": 134.4, "r²SCAN": 104.8, "PBEsol": 75.4, "LDA": 72.6, "one-shot HSE06": 84.8}, "coverage": "2.68 × (NH3 taken up) per nm²", "energy_of_the_change_from_the_bare_film_eV": {"for": "each (NH3 taken up)", "r²SCAN+rVV10": -2.093, "r²SCAN": -1.904, "PBEsol": -1.959, "LDA": -2.495, "one-shot HSE06": -1.699, "methods_agree_on_the_sign": "yes"}}, "r²SCAN+rVV10_stress": {"about": "The film's stress beyond its crystal's, as the mean of its two faces. It's positive where a face would shrink, and x is along the cell's first axis.", "surface_stress_N_per_m": {"xx": -2.44, "yy": -0.89, "xy": -0.03}}, "levels_eV": {"the_top's_vacuum_over_the_bottom's": {"r²SCAN+rVV10": 0.0, "r²SCAN": 0.0, "PBEsol": 0.0, "LDA": 0.0}, "about_the_edges": "Against the vacuum beside each face. The film's own edges are its last filled and first empty levels, wherever in the film they lie. The crystal's edges are those of the bulk, placed by the mean potential at the middle layers' cations, so they leave out surface states and confinement.", "the_film's_own_edges": {"r²SCAN+rVV10": {"top": {"ionisation_energy": 6.24, "electron_affinity": 3.54}, "bottom": {"ionisation_energy": 6.25, "electron_affinity": 3.54}, "gap": 2.71}, "one-shot HSE06": {"top": {"ionisation_energy": 7.06, "electron_affinity": 3.21}, "bottom": {"ionisation_energy": 7.06, "electron_affinity": 3.21}, "gap": 3.84}}, "the_crystal's_edges": {"r²SCAN+rVV10": {"top": {"ionisation_energy": 6.7, "electron_affinity": 3.76}, "bottom": {"ionisation_energy": 6.7, "electron_affinity": 3.76}, "gap": 2.94}, "one-shot HSE06": {"top": {"ionisation_energy": 7.55, "electron_affinity": 3.43}, "bottom": {"ionisation_energy": 7.55, "electron_affinity": 3.43}, "gap": 4.12}}, "change_in_the_crystal's_ionisation_energy_from_the_bare_film_as_the_faces'_mean": {"r²SCAN+rVV10": -1.77, "one-shot HSE06": -1.77, "methods_agree_on_the_sign": "yes"}}, "r²SCAN+rVV10_structure": {"about": "Coordinations are Hoppe's effective ones, with their weighted bond lengths. An anion's charge is Bader's, with its hydrogens'. A face's anions are those down to 1.2 Å under its outer layer of cations.", "space_group_within_0.05_A": "P-1", "its_cut_leaves_two_like_faces": true, "the_crystal": {"coordination": 4.9, "bond_A": 1.931, "bader_charge_e": 1.95, "anions": ["8 O on 3 cations at 1.89 Å, -1.30 e", "4 O on 4 cations at 2.01 Å, -1.31 e"]}, "layers_of_cations_from_the_top": {"coordination": [4.5, 4.9, 4.9, 4.9, 4.9, 4.5], "bond_A": [1.9, 1.924, 1.929, 1.929, 1.924, 1.9], "bader_charge_e": [1.91, 1.96, 1.95, 1.95, 1.96, 1.91]}, "spacings_between_them_A": [2.934, 2.7, 2.927, 2.7, 2.934], "their_changes_from_the_crystal's_percent": [0.1, -0.6, -0.1, -0.5, 0.1], "each_face's_anions_and_any_foreign_ones_inside": {"top": ["1 NH2 on 2 cations at 2.01 Å, -0.49 e", "1 O on 2 cations at 1.84 Å, -1.27 e", "4 O on 3 cations at 1.89 Å, -1.30 e", "1 OH on 2 cations at 1.92 Å, -0.65 e"], "bottom": ["1 NH2 on 2 cations at 2.01 Å, -0.49 e", "1 O on 2 cations at 1.84 Å, -1.27 e", "4 O on 3 cations at 1.89 Å, -1.30 e", "1 OH on 2 cations at 1.92 Å, -0.65 e"]}, "cell_A": [[6.084, 0.0, 0.0], [1.521, 6.123, 0.0], [0.0, 0.0, 32.8]], "fractional_positions": {"H": "0.7024 0.2393 0.7868; 0.6364 0.5094 0.7820; 0.2013 0.0341 0.7484; 0.1208 0.6783 0.2516; 0.6859 0.2031 0.2180; 0.6199 0.4732 0.2132", "N": "0.6704 0.3656 0.7668; 0.6519 0.3469 0.2332", "O": "0.4485 0.0449 0.7451; 0.0336 0.0353 0.7434; 0.8355 0.6541 0.7209; 0.3447 0.6391 0.7202; 0.1703 0.3149 0.6922; 0.6864 0.2651 0.6864; 0.5289 0.8813 0.6544; 0.0313 0.8809 0.6540; 0.8703 0.5209 0.6272; 0.3695 0.5196 0.6270; 0.2154 0.1384 0.5975; 0.7162 0.1351 0.5959; 0.5486 0.8023 0.5755; 0.0501 0.8025 0.5752; 0.8943 0.4199 0.5441; 0.3952 0.4198 0.5439; 0.2374 0.0504 0.5186; 0.7378 0.0478 0.5184; 0.5837 0.6644 0.4816; 0.0842 0.6618 0.4814; 0.9263 0.2924 0.4561; 0.4272 0.2923 0.4560; 0.2717 0.9097 0.4248; 0.7731 0.9100 0.4246; 0.6055 0.5771 0.4041; 0.1064 0.5739 0.4025; 0.9527 0.1927 0.3730; 0.4519 0.1913 0.3729; 0.2907 0.8315 0.3460; 0.7931 0.8310 0.3456; 0.6359 0.4472 0.3137; 0.1520 0.3975 0.3078; 0.9775 0.0734 0.2798; 0.4867 0.0583 0.2791; 0.2885 0.6771 0.2566; 0.8737 0.6676 0.2549", "Ga": "0.4414 0.3218 0.7242; 0.9007 0.3300 0.7230; 0.5440 0.8185 0.7101; 0.0549 0.7975 0.7082; 0.1600 0.3597 0.6368; 0.6600 0.3600 0.6337; 0.7916 0.8324 0.6189; 0.2929 0.8316 0.6185; 0.4731 0.1075 0.5537; 0.9731 0.1071 0.5537; 0.1038 0.5835 0.5356; 0.6036 0.5847 0.5355; 0.7179 0.1275 0.4645; 0.2177 0.1287 0.4644; 0.3485 0.6051 0.4464; 0.8485 0.6047 0.4463; 0.0291 0.8807 0.3816; 0.5304 0.8797 0.3811; 0.6622 0.3521 0.3664; 0.1623 0.3525 0.3633; 0.2673 0.9149 0.2918; 0.7782 0.8941 0.2899; 0.4216 0.3825 0.2770; 0.8809 0.3907 0.2758"}}, "notes_on_the_results": {"doubts": ["It lies on another cut of the crystal than the one that breaks the fewest bonds, on which it ended higher or left its phase. Like films may lie on either cut, and a difference between them can be mainly due to that."]}, "run_times": ["a crystal's r²SCAN+rVV10 relaxation in VASP, with steps from PET-MAD (10 atoms): 616 s on 16 vCPUs (AMD EPYC).", "a search of the faces with the learned potential PET-MAD, 7 runs (30 to 68 atoms): 89 to 722 s each on 16 vCPUs (AMD EPYC, Intel Xeon).", "a film's r²SCAN+rVV10 relaxation in VASP, with steps from PET-MAD, 4 runs (30 atoms): 316 to 774 s each on 16 vCPUs (AMD EPYC, Intel Xeon).", "a film's r²SCAN+rVV10 relaxation in VASP, with steps from PET-MAD, 5 runs (68 atoms): 642 to 1,576 s each on 32 vCPUs (AMD EPYC, Intel Xeon).", "relaxations with the learned potential PET-MAD, 6 runs (30 to 68 atoms): 16 to 31 s each on 8 vCPUs (AMD EPYC, Intel Xeon).", "a film's single points in VASP, in r²SCAN+rVV10, r²SCAN, PBEsol and the LDA, with Bader's charges by critic2 (68 atoms): 1,681 s on 32 vCPUs (Intel Xeon).", "a film's one-shot HSE06 single point in VASP, after one in r²SCAN+rVV10 (68 atoms): 1,242 s on 32 vCPUs (AMD EPYC).", "a crystal's single points in VASP, in r²SCAN+rVV10, r²SCAN, PBEsol and the LDA, with Bader's charges by critic2, 2 runs (10 to 20 atoms): 281 to 655 s each on 16 vCPUs (AMD EPYC, Intel Xeon).", "a crystal's one-shot HSE06 single point in VASP, after one in r²SCAN+rVV10, 3 runs (10 to 20 atoms): 401 to 800 s each on 16 vCPUs (AMD EPYC).", "a film's single points in VASP, in r²SCAN+rVV10, r²SCAN, PBEsol and the LDA, with Bader's charges by critic2 (30 atoms): 1,220 s on 16 vCPUs (Intel Xeon).", "a film's one-shot HSE06 single point in VASP, after one in r²SCAN+rVV10 (30 atoms): 635 s on 16 vCPUs (AMD EPYC).", "a crystal's single points in VASP, in r²SCAN+rVV10, r²SCAN, PBEsol and the LDA, with Bader's charges by critic2 (10 atoms): 252 s on 8 vCPUs (AMD EPYC).", "a molecule's r²SCAN+rVV10 relaxation in VASP, and its single points in the other functionals (4 atoms): 344 s on 16 vCPUs (Intel Xeon)."]}